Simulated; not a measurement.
{"formula": "K4HgPu3O12", "space_group": "Im-3m", "property": "effective masses", "method": {"name": "r²SCAN without spin–orbit coupling or phonons, as the bare bands' conductivity masses, averaged over each edge's carriers at 300 K", "program": "The DFT code and BoltzTraP2 26.3.1", "known_error": "Our tests don't cover masses that fail their checks, or that are from a gap under 0.1 eV."}, "notes": ["Carrier masses, by BoltzTraP2 on the DFT code's bands in r²SCAN without spin–orbit coupling, whose gap is 0.09 eV. They are averaged over the carriers in all of a band edge's valleys at 300 K, with one relaxation time. The figures in these notes are only a guide, and aren't given as values.", "The calculated cell is nearly 4 copies of a smaller one. That folds the bands, so the next band can be the same one, brought from another wavevector.", "In reality an actinide's 5f bands are much changed by spin–orbit coupling and by correlation, which are left out, so the figures for any edge that is made of them are only a rough guide.", "The remaining notes are on the crystal's structure and ground state.", "A partly filled 5f shell has several states in r²SCAN, and a calculation can end in one that is up to 0.1 eV per atom above the lowest, with another gap and another ranking of the magnetic orders.", "r²SCAN puts the filled 5f levels of plutonium too high and the empty ones too low, so the real gap may be much wider than r²SCAN's, as it was by 1.5 to 2 eV in our tests of three dioxides.", "r²SCAN can choose the wrong magnetic order, or give one to a crystal that really has none."], "caution": "Some of these results are doubtful; see the notes after them.", "structure": {"cell": {"a": 8.513}, "sites": [["K", "8c", 0.25, 0.25, 0.25], ["Hg", "2a", 0, 0, 0], ["Pu", "6b", 0, 0.5, 0.5], ["O", "12d", 0.25, 0, 0.5], ["O", "12e", 0.275, 0, 0]], "relaxed_in": "r²SCAN", "starting_structure": "a calculated one from the Alexandria database"}, "values": {"electron_mass_mₑ": null, "hole_mass_mₑ": null}, "ground_state": {"method": "r²SCAN", "program": "dft", "energy_above_hull_meV_per_atom": 35, "magnetic_order": "ferromagnetic", "kind_of_order_is_decided_in_this_method": false}, "notes_on_the_results": {"notes": ["Electrons: 0.65 mₑ in all directions. Their density-of-states mass, that of one band with both spins which would hold as many carriers as all their valleys do, is 0.63 mₑ. At the edge's own wavevector, the next band of its spin lies 0.57 eV higher. Among the states within 0.1 eV of the edge, that vertical distance falls to about 0.36 eV. The other spin's edge lies about 1.20 eV higher.", "Holes: 1.32 mₑ in all directions. Their density-of-states mass, that of one band with both spins which would hold as many carriers as all their valleys do, is 1.20 mₑ. At the edge's own wavevector, the next band of its spin lies 0.40 eV lower. Among the states within 0.1 eV of the edge, that vertical distance falls to about 0.26 eV. The other spin's edge lies about 0.91 eV lower.", "With a gap under 0.1 eV the masses are unsure, since a slight error in the levels could close it, or change a light mass greatly.", "The remaining notes are on the crystal's structure and ground state.", "The ground state's moments on plutonium are the spins alone, without the orbital moments that spin–orbit coupling brings. The real moments on plutonium, and their order, may be quite different, or they may vanish.", "The magnetic order is undecided, since the lowest states are too close to rank with confidence.", "The gap depends on the order: in r²SCAN and on the same k-points, another state, with opposed spins and no net moment, has a gap of 0.59 eV."]}, "run_times": {"this_property": ["r²SCAN single point with band energies, 5 runs (20 atoms, 108 k-points, spin-polarised): from 25 s (bands at 16 k-points) to 1.9 min (bands at 320 k-points) on 16 vCPUs (Intel Xeon), summing to 4.9 min.", "BoltzTraP2, band interpolation and Boltzmann transport (20 atoms, 6 bands, 113 irreducible k-points): 6 s on 4 vCPUs (Intel Xeon).", "Together these used 79 vCPU-minutes."]}}